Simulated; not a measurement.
{"formula": "Nb4Pd4Pt3", "space_group": "C2/m", "property": "orbital make-up of the electronic states", "method": {"name": "r²SCAN, with Löwdin's projections of the states", "program": "our DFT code", "known_error": "In our tests on 61 crystals, our DFT code and VASP agreed within 0.05 eV on a centre and 1 point on a share nine times in ten, but another choice of orbitals often changes a share by 10 to 60% of itself, and typically moves a centre by 0.1 eV, or by 0.3 for an early metal's d and 0.7 for a metal's p."}, "notes": ["Our DFT code projects the states on free atoms' orbitals, made orthogonal by Löwdin's method, and our own script averages over energy, so counts and shares are approximate.", "A shell's centre is the mean energy of the middle 80% of its filled states, over all its element's atoms, and its marks are the means around their 10% and 90% points. Its count includes its share of the bonds, so a formally empty shell has one too.", "Energies are from the Fermi level, and states are counted down to −12 eV, or −17 for Nb 4d. A shell may have gaps between its marks, so its centre is a mean and needn't be a level. Weight in a distant band can pull a mark far out, and the centre too.", "Densities of states are of both spins, and are converged to about 5%, except beside narrow peaks and in dips. Those at the Fermi level are averaged over about 0.1 eV, so beside a steep edge they take in its tail.", "The rest of the states lies in shells that aren't named, such as most elements' outer s, or in no orbital, as between the atoms. Most metals' empty p shells aren't projected on, so their neighbours' counts and shares take in part of that weight.", "These states are calculated without spin–orbit coupling, which would split Pt 5d."], "structure": {"cell": {"a": 28.389, "b": 4.438, "c": 2.774, "beta": 94.03}, "sites": [["Nb", "4i", 0.1784, 0, 0.7034], ["Nb", "4i", 0.4457, 0, 0.3762], ["Pd", "4i", 0.0921, 0, 0.147], ["Pd", "4i", 0.2656, 0, 0.2613], ["Pt", "2a", 0, 0, 0], ["Pt", "4i", 0.3549, 0, 0.8244]], "relaxed_in": "r²SCAN", "starting_structure": "a calculated one from the Alexandria database"}, "values": {"filled_shells": {"Nb 4d": {"electrons_per_atom": 4.2, "centre_eV": -2.53, "lower_mark_eV": -5.6, "upper_mark_eV": -0.4}, "Pd 4d": {"electrons_per_atom": 9.2, "centre_eV": -3.52, "lower_mark_eV": -5.5, "upper_mark_eV": -1.5}, "Pt 5d": {"electrons_per_atom": 8.8, "centre_eV": -3.76, "lower_mark_eV": -5.7, "upper_mark_eV": -1.5}}, "states_at_the_fermi_level_per_eV_per_atom": 0.55, "mean_states_per_eV_per_atom_in_ranges_from_the_fermi_level": {"−1.5 to 0 eV": 0.85, "−0.3 to 0 eV": 0.66, "0 to 0.3 eV": 0.56, "0 to 1.5 eV": 0.59}, "shares_at_the_fermi_level_percent": {"Nb 4d": 56, "Pd 4d": 15, "Pt 5d": 14, "the rest": 15}, "states_at_the_fermi_level_per_eV_per_atom_of_its_element": {"Nb 4d": 0.85, "Pd 4d": 0.22, "Pt 5d": 0.28}}, "ground_state": {"method": "r²SCAN", "program": "our DFT code", "energy_above_hull_meV_per_atom": 94, "magnetic_order": "none"}, "notes_on_the_results": {"notes": ["Within 1.5 eV of the Fermi level the density of states, per eV and atom and averaged over about 0.1 eV, is highest (1.37) at the lower end of that range. Within 1.5 eV of the Fermi level it is lowest (0.43) at the upper end of that range."]}, "run_times": {"this_property": ["Our DFT code, r²SCAN single point with density of states (11 atoms, 832 k-points, 5,400-point k-mesh for the density of states): 3.8 min on 16 vCPUs (Intel Xeon)."]}}